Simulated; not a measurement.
{"formula": "YPd2ZnGa2", "space_group": "P-3m1", "property": "orbital make-up of the electronic states", "method": {"name": "r²SCAN, with Löwdin's projections of the states", "program": "our DFT code", "known_error": "In our tests on 61 crystals, our DFT code and VASP agreed within 0.05 eV on a centre and 1 point on a share nine times in ten, but another choice of orbitals often changes a share by 10 to 60% of itself, and typically moves a centre by 0.1 eV, or by 0.3 for an early metal's d and 0.7 for a metal's p."}, "notes": ["Our DFT code projects the states on free atoms' orbitals, made orthogonal by Löwdin's method, and our own script averages over energy, so counts and shares are approximate.", "A shell's centre is the mean energy of the middle 80% of its filled states, over all its element's atoms, and its marks are the means around their 10% and 90% points. Its count includes its share of the bonds, so a formally empty shell has one too.", "In our tests against measurement (in arXiv:1505.05245 and arXiv:2007.11150), r²SCAN put the d states of Zn and Cd 1.6 to 3.2 eV too high.", "Energies are from the Fermi level, and states are counted down to −12 eV, or −17 for Y 4d, Zn 3d, Ga 4s and Ga 4p. A shell may have gaps between its marks, so its centre is a mean and needn't be a level. Weight in a distant band can pull a mark far out, and the centre too.", "Densities of states are of both spins, and are converged to about 5%, except beside narrow peaks and in dips. Those at the Fermi level are averaged over about 0.1 eV, so beside a steep edge they take in its tail.", "The rest of the states lies in shells that aren't named, such as most elements' outer s, or in no orbital, as between the atoms. Most metals' empty p shells aren't projected on, so their neighbours' counts and shares take in part of that weight.", "The d shell of Y is wide enough to take in part of the neighbours' states, so its weight in the filled states and at the Fermi level can be too high."], "values": {"filled_shells": {"Y 4d": {"electrons_per_atom": 2.0, "centre_eV": -2.27, "lower_mark_eV": -6.6, "upper_mark_eV": -0.3}, "Pd 4d": {"electrons_per_atom": 9.3, "centre_eV": -3.58, "lower_mark_eV": -5.4, "upper_mark_eV": -2.3}, "Zn 3d": {"electrons_per_atom": 10.0, "centre_eV": -7.6, "lower_mark_eV": -8.0, "upper_mark_eV": -6.9}, "Ga 4s": {"electrons_per_atom": 1.3, "centre_eV": -6.71, "lower_mark_eV": -8.7, "upper_mark_eV": -2.0}, "Ga 4p": {"electrons_per_atom": 2.4, "centre_eV": -2.85, "lower_mark_eV": -6.4, "upper_mark_eV": -0.4}}, "states_at_the_fermi_level_per_eV_per_atom": 0.39, "mean_states_per_eV_per_atom_in_ranges_from_the_fermi_level": {"−1.5 to 0 eV": 0.41, "−0.3 to 0 eV": 0.39, "0 to 0.3 eV": 0.4, "0 to 1.5 eV": 0.41}, "shares_at_the_fermi_level_percent": {"Ga 4p": 41, "Y 4d": 27, "Pd 4d": 18, "Ga 4s": 3, "the rest": 11}, "states_at_the_fermi_level_per_eV_per_atom_of_its_element": {"Y 4d": 0.62, "Pd 4d": 0.21, "Zn 3d": 0.01, "Ga 4s": 0.037, "Ga 4p": 0.47}}, "structure": {"cell": {"a": 4.264, "c": 6.698}, "sites": [["Y", "1a", 0, 0, 0], ["Pd", "2d", "1/3", "2/3", 0.3446], ["Zn", "1b", 0, 0, 0.5], ["Ga", "2d", "1/3", "2/3", 0.7352]], "relaxed_in": "r²SCAN", "starting_structure": "a calculated one from the Alexandria database"}, "ground_state": {"method": "r²SCAN", "program": "our DFT code", "energy_above_hull_meV_per_atom": 57, "magnetic_order": "none"}, "notes_on_the_results": {"notes": ["Within 1.5 eV of the Fermi level the density of states, per eV and atom and averaged over about 0.1 eV, is highest (0.67) at −0.45 eV. It stays above half of that from −0.72 to +1.28 eV. Within 1.5 eV of the Fermi level it is lowest (0.26) at −0.95 eV."]}, "run_times": {"this_property": ["Our DFT code, r²SCAN single point with density of states (6 atoms, 600 k-points, 3,240-point k-mesh for the density of states): 17 s on 16 vCPUs (AMD EPYC)."]}}